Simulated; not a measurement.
{"formula": "Ni5InSb", "space_group": "P4/mmm", "property": "relaxed structure and formation energy", "method": {"name": "r²SCAN", "program": "dft", "known_error": "On alloys and other crystals with few anions or none in our tests, it missed measured formation enthalpies by 0.05 eV per atom and volumes by 1.5% on average. Its competing phases and elements may have used any of our builds. Put on one zero, their energies agreed within 0.13 meV per atom in nine of ten, but about one magnetic run in fifty ended in another state."}, "notes": ["A learned potential took the relaxation's first steps, and DFT finished it. No distortion of lower symmetry was looked for, except any that an order of spins or orbitals brings, so the crystal may be unstable against one.", "The values with spin–orbit coupling rest on a further run, with no atom moved. All the others leave it out.", "The hull is built from a list of measured and predicted phases of these elements, in the same method. Most of those were relaxed by a learned potential and then loosely by DFT, which in a few left the potential's cell as it was.", "In our tests the cohesive energies of 22 transition metals missed by 0.4 eV per atom on average, and a compound carries its elements' errors in proportion.", "The states at the Fermi level are averaged over about 0.1 eV.", "A label such as Ni1 counts that element's sites, in the structure's order.", "Our list of phases has no other structure of this formula, so none was compared."], "values": {"formation_energy_eV_per_atom": -0.05, "energy_above_hull_meV_per_atom": 94, "cohesive_energy_eV_per_atom": 4.08, "band_gap_eV": 0.0, "states_at_fermi_level_per_eV_per_atom": 0.28, "unenhanced_sommerfeld_coefficient_mJ_per_K2_per_mol_of_atoms": 0.66, "density_g_per_cm3": 9.05, "volume_Å3_per_atom": 13.9, "magnetic_order": "none", "formation_energy_with_spin_orbit_eV_per_atom": -0.05, "band_gap_with_spin_orbit_eV": 0.0, "states_at_fermi_level_with_spin_orbit_per_eV_per_atom": 0.28, "dimensions_of_bonding": 3, "is_polar": false, "nearest_neighbours_Å": {"Ni–Sb": 2.51, "Ni–In": 2.6, "Ni–Ni": 2.6}, "neighbours": {"Ni1": "8 Ni at 2.60 Å and 4 In at 2.64 Å [cuboctahedron]", "Ni2": "2 Sb at 2.51 Å, 6 Ni (2 at 2.60 and 4 at 2.64 Å) and 2 In at 2.60 Å", "In": "12 Ni (8 at 2.60 and 4 at 2.64 Å) [cuboctahedron]", "Sb": "8 Ni at 2.51 Å [distorted cube]"}, "shortest_distances_of_other_pairs_Å": {"In–In": 3.73, "Sb–Sb": 3.73}, "lowest_mixture_of_other_formulas": [{"formula": "Ni12In3Sb7", "space_group": "P1", "share_of_atoms": 0.393, "formation_energy_eV_per_atom": -0.235, "structure_is_from": "our own calculations"}, {"formula": "Ni", "share_of_atoms": 0.393}, {"formula": "Ni6In5Sb", "space_group": "P-6m2", "share_of_atoms": 0.214, "formation_energy_eV_per_atom": -0.24, "structure_is_from": "our own calculations"}], "energy_above_that_mixture_meV_per_atom": 94}, "structure": {"cell": {"a": 3.732, "c": 6.987}, "sites": [["Ni", "1a", 0, 0, 0], ["Ni", "4i", 0, 0.5, 0.2589], ["In", "1c", 0.5, 0.5, 0], ["Sb", "1b", 0, 0, 0.5]], "relaxed_in": "r²SCAN", "before_relaxation": {"source": "a calculated one from the Open Quantum Materials Database", "space_group": "P4/mmm", "cell": {"a": 3.768, "c": 7.036}, "sites": [["Ni", "1a", 0, 0, 0], ["Ni", "4i", 0, 0.5, 0.2598], ["In", "1c", 0.5, 0.5, 0], ["Sb", "1b", 0, 0, 0.5]]}}, "notes_on_the_results": {"notes": ["The formation energy is relative to ferromagnetic fcc Ni, tetragonal In and rhombohedral Sb.", "No lower state came from starting with parallel spins.", "Its electrons could fill whole bands, but these overlap the next by at least 0.77 eV."]}, "run_times": {"relaxation_and_ground_state": ["The learned potential PET-OMat, first guess at the structure, which DFT may not use (7 atoms): 12 s on 4 vCPUs (Intel Xeon).", "r²SCAN single point, 5 runs (7 atoms): from 8 s (100 k-points, spin-polarised) to 14 s (968 k-points) on 4 vCPUs (AMD EPYC), summing to 56 s.", "r²SCAN relaxation (7 atoms, 384 k-points, 6 steps): 16 s on 4 vCPUs (AMD EPYC).", "r²SCAN single point with band energies (7 atoms, 486 k-points, bands at 214 k-points): 16 s on 4 vCPUs (AMD EPYC).", "r²SCAN single point with density of states (7 atoms, 216 k-points, 1,728-point k-mesh for the density of states): 16 s on 4 vCPUs (AMD EPYC).", "r²SCAN+SOC single point with density of states (7 atoms, 216 k-points, 1,728-point k-mesh for the density of states): 15 s on 16 vCPUs (AMD EPYC).", "Together these used 12 vCPU-minutes."]}}